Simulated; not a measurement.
{"formula": "C14H16BrNO4", "space_group": "P2_1", "property": "electric field gradients and quadrupole couplings", "method": {"name": "r²SCAN+rVV10", "program": "dft", "known_error": "In our tests on 74 crystals, 83 quadrupole couplings of various elements lay typically 10% from the measured ones, and within 25% four times in five, though small ones can be far off."}, "notes": ["The gradients are for atoms at rest. Vzz is the tensor's principal value of largest size. A coupling is the size of eQVzz/h, for the isotope's tabulated quadrupole moment Q (Stone, IAEA, INDC(NDS)-0833, 2021). A site's number counts its element's sites in the structure's order.", "Our tests had no ²H, and no ¹⁴N in a molecule. Where water or a CH₃, NH₃ or NH₄ group turns, a measured coupling is an average, and can be far smaller.", "The remaining notes are on the crystal's structure and ground state.", "In a crystal of molecules, the gap in r²SCAN+rVV10 was typically 35 to 45% narrower than by G₀W₀ in our tests."], "caution": "Some of these results are doubtful; see the notes after them.", "values": {"sites": {"C1": {"Vzz_1e21_V_per_m2": 2.5, "asymmetry": 0.18}, "C2": {"Vzz_1e21_V_per_m2": 2.51, "asymmetry": 0.27}, "C3": {"Vzz_1e21_V_per_m2": -3.3, "asymmetry": 0.81}, "C4": {"Vzz_1e21_V_per_m2": -2.91, "asymmetry": 0.01}, "C5": {"Vzz_1e21_V_per_m2": 4.87, "asymmetry": 0.15}, "C6": {"Vzz_1e21_V_per_m2": 2.59, "asymmetry": 0.19}, "C7": {"Vzz_1e21_V_per_m2": -3.13, "asymmetry": 0.91}, "C8": {"Vzz_1e21_V_per_m2": 3.57, "asymmetry": 0.83}, "C9": {"Vzz_1e21_V_per_m2": 2.42, "asymmetry": 0.19}, "C10": {"Vzz_1e21_V_per_m2": 0.69, "asymmetry": 0.06}, "C11": {"Vzz_1e21_V_per_m2": 0.76, "asymmetry": 0.91}, "C12": {"Vzz_1e21_V_per_m2": 0.65, "asymmetry": 0.4}, "C13": {"Vzz_1e21_V_per_m2": 4.75, "asymmetry": 0.05}, "C14": {"Vzz_1e21_V_per_m2": -2.96, "asymmetry": 0.94}, "H1": {"Vzz_1e21_V_per_m2": 2.93, "asymmetry": 0.06, "isotope": "2H", "quadrupole_coupling_size_MHz": 0.202, "highest_NQR_line_MHz": 0.155}, "H2": {"Vzz_1e21_V_per_m2": 2.74, "asymmetry": 0.09, "isotope": "2H", "quadrupole_coupling_size_MHz": 0.19, "highest_NQR_line_MHz": 0.147}, "H3": {"Vzz_1e21_V_per_m2": 2.68, "asymmetry": 0.08, "isotope": "2H", "quadrupole_coupling_size_MHz": 0.185, "highest_NQR_line_MHz": 0.142}, "H4": {"Vzz_1e21_V_per_m2": 2.72, "asymmetry": 0.05, "isotope": "2H", "quadrupole_coupling_size_MHz": 0.188, "highest_NQR_line_MHz": 0.143}, "H5": {"Vzz_1e21_V_per_m2": 2.69, "asymmetry": 0.06, "isotope": "2H", "quadrupole_coupling_size_MHz": 0.186, "highest_NQR_line_MHz": 0.142}, "H6": {"Vzz_1e21_V_per_m2": 2.79, "asymmetry": 0.03, "isotope": "2H", "quadrupole_coupling_size_MHz": 0.193, "highest_NQR_line_MHz": 0.146}, "H7": {"Vzz_1e21_V_per_m2": 2.9, "asymmetry": 0.06, "isotope": "2H", "quadrupole_coupling_size_MHz": 0.2, "highest_NQR_line_MHz": 0.153}, "H8": {"Vzz_1e21_V_per_m2": 2.67, "asymmetry": 0.08, "isotope": "2H", "quadrupole_coupling_size_MHz": 0.184, "highest_NQR_line_MHz": 0.142}, "H9": {"Vzz_1e21_V_per_m2": 2.76, "asymmetry": 0.04, "isotope": "2H", "quadrupole_coupling_size_MHz": 0.191, "highest_NQR_line_MHz": 0.145}, "H10": {"Vzz_1e21_V_per_m2": 2.86, "asymmetry": 0.03, "isotope": "2H", "quadrupole_coupling_size_MHz": 0.198, "highest_NQR_line_MHz": 0.15}, "H11": {"Vzz_1e21_V_per_m2": 2.83, "asymmetry": 0.03, "isotope": "2H", "quadrupole_coupling_size_MHz": 0.196, "highest_NQR_line_MHz": 0.149}, "H12": {"Vzz_1e21_V_per_m2": 2.81, "asymmetry": 0.08, "isotope": "2H", "quadrupole_coupling_size_MHz": 0.194, "highest_NQR_line_MHz": 0.149}, "H13": {"Vzz_1e21_V_per_m2": 2.84, "asymmetry": 0.17, "isotope": "2H", "quadrupole_coupling_size_MHz": 0.196, "highest_NQR_line_MHz": 0.156}, "H14": {"Vzz_1e21_V_per_m2": 2.7, "asymmetry": 0.08, "isotope": "2H", "quadrupole_coupling_size_MHz": 0.187, "highest_NQR_line_MHz": 0.144}, "H15": {"Vzz_1e21_V_per_m2": 2.81, "asymmetry": 0.03, "isotope": "2H", "quadrupole_coupling_size_MHz": 0.194, "highest_NQR_line_MHz": 0.147}, "H16": {"Vzz_1e21_V_per_m2": 2.82, "asymmetry": 0.03, "isotope": "2H", "quadrupole_coupling_size_MHz": 0.195, "highest_NQR_line_MHz": 0.148}, "O1": {"Vzz_1e21_V_per_m2": -13.6, "asymmetry": 0.29, "isotope": "17O", "quadrupole_coupling_size_MHz": 8.41, "highest_NQR_line_MHz": 2.48}, "O2": {"Vzz_1e21_V_per_m2": 16.2, "asymmetry": 0.33, "isotope": "17O", "quadrupole_coupling_size_MHz": 10.0, "highest_NQR_line_MHz": 2.94}, "O3": {"Vzz_1e21_V_per_m2": 15.7, "asymmetry": 0.32, "isotope": "17O", "quadrupole_coupling_size_MHz": 9.71, "highest_NQR_line_MHz": 2.86}, "O4": {"Vzz_1e21_V_per_m2": -13.8, "asymmetry": 0.32, "isotope": "17O", "quadrupole_coupling_size_MHz": 8.53, "highest_NQR_line_MHz": 2.51}, "N": {"Vzz_1e21_V_per_m2": -4.8, "asymmetry": 0.8, "isotope": "14N", "quadrupole_coupling_size_MHz": 2.37, "highest_NQR_line_MHz": 2.26}, "Br": {"Vzz_1e21_V_per_m2": 73.3, "asymmetry": 0.06, "Vzz_axis": "towards a neighbouring C", "isotope": "79Br", "quadrupole_coupling_size_MHz": 547, "highest_NQR_line_MHz": 274}}}, "structure": {"cell": {"a": 8.734, "b": 6.145, "c": 13.705, "beta": 110.5}, "sites": [["C", "2a", 0.0666, 0.083, 0.2891], ["C", "2a", 0.1185, 0.9025, 0.2483], ["C", "2a", 0.1368, 0.1303, 0.3943], ["C", "2a", 0.2417, 0.7714, 0.3142], ["C", "2a", 0.1944, 0.9043, 0.9466], ["C", "2a", 0.2588, 1, 0.4608], ["C", "2a", 0.2261, 0.2164, 0.0574], ["C", "2a", 0.2483, 0.4951, 0.186], ["C", "2a", 0.3115, 0.8208, 0.4202], ["C", "2a", 0.3047, 0.2298, 0.755], ["C", "2a", 0.3082, 0.2997, 0.1633], ["C", "2a", 0.3316, 0.7681, 0.9362], ["C", "2a", 0.3587, 0.4177, 0.7044], ["C", "2a", 0.4403, 0.1907, 0.2452], ["H", "2a", 0.0284, 0.6867, 0.7614], ["H", "2a", 0.0613, 0.8671, 0.1661], ["H", "2a", 0.0903, 0.8038, 0.9447], ["H", "2a", 0.1527, 0.5772, 0.124], ["H", "2a", 0.1531, 1.0302, 0.887], ["H", "2a", 0.1953, 0.1552, 0.6996], ["H", "2a", 0.3097, 0.0324, 0.5436], ["H", "2a", 0.2639, 0.542, 0.6757], ["H", "2a", 0.2756, 0.2861, 0.8221], ["H", "2a", 0.2916, 0.6824, 0.8618], ["H", "2a", 0.3703, 0.6462, 0.9979], ["H", "2a", 0.4042, 0.7157, 0.4723], ["H", "2a", 0.3876, 0.4938, 0.3342], ["H", "2a", 0.3942, 0.3686, 0.6387], ["H", "2a", 0.4004, 0.1064, 0.7813], ["H", "2a", 0.4363, 0.8694, 0.9404], ["O", "2a", 0.1364, 0.327, -0.0143], ["O", "2a", 0.255, 1.0053, 0.048], ["O", "2a", 0.4989, 0.513, 0.7835], ["O", "2a", 0.5012, 0.7608, 0.6648], ["N", "2a", 0.2992, 0.5848, 0.2802], ["Br", "2a", 0.0597, 0.3739, 0.4488]], "relaxed_in": "r²SCAN+rVV10", "starting_structure": "a measured one from the Crystallography Open Database"}, "ground_state": {"method": "r²SCAN+rVV10", "program": "dft", "energy_above_hull_meV_per_atom": 221, "magnetic_order": "none"}, "notes_on_the_results": {"notes": ["Among the atoms of Br, Vzz lies along 2 different directions.", "By Löwdin's projections, Br's p orbital along the axis of Vzz holds 1.20 electrons, and the two across it 1.94 each on average. These counts move charge from anions to cations, so they compare only between sites with like neighbours, and to about 0.03 electron. In our tests such counts followed large changes of a gradient, but not always those of about 10%.", "Where the asymmetry is near 1, Vzz's sign and axis say little.", "The remaining notes are on the crystal's structure and ground state.", "The crystal's relaxation moved far from the starting structure.", "Its volume ends 9% smaller than in the measured structure from which it began. The calculation leaves out thermal and zero-point expansion."]}, "run_times": {"this_property": ["r²SCAN+rVV10 single point with electric field gradients (72 atoms, 60 k-points): 36 s on 16 vCPUs (Intel Xeon).", "r²SCAN+rVV10 single point (72 atoms, 60 k-points): 78 s on 16 vCPUs (Intel Xeon).", "Together these used 30 vCPU-minutes."]}}